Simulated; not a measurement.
{"formula": "Ni5Zn", "space_group": "P-62m", "property": "optical response and colour of a metal", "method": {"name": "r²SCAN", "program": "dft", "known_error": "In our tests on 21 metals, its reflectance near 633 nm missed the measured one by 4 percentage points in the median, but by 19 to 28 in copper, TiN and AuAl₂, and in an earlier test by 38 in VN."}, "notes": ["The spectrum is that of independent particles, without local fields or spin–orbit coupling. The free electrons' damping isn't calculated, but taken as 0.1 eV. The transitions between bands are smeared by 0.1 eV, and their lifetimes, which would smooth peaks and dips, are left out.", "A reflectance is a flat surface's at normal incidence, and the colour is that of its mirror reflection in daylight. They and ε are means over polarisations. The film is free-standing and has that mean ε, and the sunlight is AM1.5G. The sphere is far smaller than the wavelength, and a value for a range is a mean over photon energy.", "These are the figures of the magnetic order that is given, and can change much with that order. The plasma energy and colour can be far off if the moments are false.", "The lowest plasmon is taken as the first energy at which ε₁ rises through zero with an ε₂ under 2, or under 5 if that zero is sharp. The strongest peak of energy loss can lie far higher. Over 8 eV ε₁ often grazes zero, so the plasmon can be many eV wide, and another zero could have counted. Its energy hasn't been tested against measurement.", "The remaining notes are on the crystal's structure and ground state.", "r²SCAN can give a metal moments that are too large, or that the real one lacks, and can choose the wrong order."], "caution": "The crystal's structure or ground state is in some doubt; see the notes after the results.", "structure": {"cell": {"a": 4.302, "c": 4.061}, "sites": [["Ni", "2c", "1/3", "2/3", 0], ["Ni", "3g", 0.3421, 0, 0.5], ["Zn", "1a", 0, 0, 0]], "relaxed_in": "r²SCAN", "starting_structure": "a calculated one from the Alexandria database"}, "values": {"unscreened_plasma_energy_of_free_electrons_eV": 5.49, "least_unscreened_plasma_energy_over_polarisations_eV": 5.13, "polarisation_of_plasmon_and_onset": "none, as they are those of the mean ε", "lowest_plasmon_eV": 13.35, "interband_onset_eV": null, "reflectance_percent": {"450 nm": 60, "550 nm": 64, "633 nm": 68, "650 nm": 69}, "permittivity_at_633_nm": {"ε1": -13, "ε2": 18}, "interband_ε2": {"0.5 eV": 72, "0.75 eV": 49, "1 eV": 41, "1.25 eV": 32, "1.5 eV": 26, "2 eV": 17, "3 eV": 10, "5 eV": 7.1}, "plasmonic_quality_−ε1/ε2_at_633_nm": 0.69, "colour_CIELAB": {"L*": 84, "a*": 2, "b*": 4, "C*": 5}, "sunlight_absorbed_by_an_opaque_piece_percent": 30, "daylight_through_a_10_nm_film_percent": 25, "width_of_hyperbolic_range_eV": 0.0, "absorption_of_a_small_sphere_in_water_um2_per_um3": {"400 to 700 nm": 18, "700 to 1350 nm": 3.7}, "mean_interband_ε2_from_800_to_2500_nm": 42}, "ground_state": {"method": "r²SCAN", "program": "dft", "energy_above_hull_meV_per_atom": 52, "magnetic_order": "ferromagnetic"}, "notes_on_the_results": {"notes": ["The free electrons' plasma energy is 5.49 eV (5.7 across c and 5.1 along c). The mean ε₁ first rises through zero at 9.04 eV, but with an ε₂ of 2.9 that is too damped to count as a plasmon. With such a loss a zero counts only if its width is under a fifth of its energy, and this one's width is more than that energy. The lowest zero that is sharp, or has little loss, is the plasmon at 13.35 eV.", "Up to 8 eV, the mean ε₂ of the transitions between bands has a local peak of 7.6 at 5.3 eV. It is already over 1 at 0.3 eV, the lowest energy that is looked at, so no onset is given. A clear window, in which it stays under 1 just above the plasmon, is looked for only where the plasmon lies under 5 eV.", "The absorption of a small sphere of it in water has no strong, clear peak between 0.5 and 5 eV, but rises to 61 μm² per μm³ by 5 eV. The sphere's plasmon needs ε₁ near −3.5 and a small ε₂.", "From 4.72 eV to 4.94 eV, ε₁ is negative for one polarisation and positive for another, and that is the widest of several such stretches. But to count as hyperbolic it has to be larger in size than ε₂ in both, and no such range is 0.05 eV wide. Within that stretch it comes nearest at 4.84 eV, where ε is 0.15 + 6.8i across c and −0.62 + 6.6i along c.", "The remaining notes are on the crystal's structure and ground state.", "Another structure of this formula, one from Alexandria in space group Cmmm, lies 35 meV per atom below the crystal."]}, "run_times": {"this_property": ["r²SCAN single point with independent-particle optics (6 atoms, 12×12×12 k-mesh, 104 bands, k·p interpolation between the k-points, spin-polarised): 7.4 min on 4 vCPUs (Intel Xeon)."]}}